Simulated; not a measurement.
{"formula": "TiNb8", "space_group": "I4/mmm", "property": "relaxed structure and formation energy", "method": {"name": "r²SCAN", "program": "dft", "known_error": "On alloys and other crystals with few anions or none in our tests, it missed measured formation enthalpies by 0.05 eV per atom and volumes by 1.5% on average. Its competing phases and elements may have used any of our builds. Put on one zero, their energies agreed within 0.13 meV per atom in nine of ten, but about one magnetic run in fifty ended in another state."}, "notes": ["A learned potential took the relaxation's first steps, and DFT finished it. No distortion of lower symmetry was looked for, except any that an order of spins or orbitals brings, so the crystal may be unstable against one.", "The hull is built from a list of measured and predicted phases of these elements, in the same method. Most of those were relaxed by a learned potential and then loosely by DFT, which in a few left the potential's cell as it was.", "In our tests the cohesive energies of 22 transition metals missed by 0.4 eV per atom on average, and a compound carries its elements' errors in proportion.", "The states at the Fermi level are averaged over about 0.1 eV.", "A label such as Nb1 counts that element's sites, in the structure's order.", "The formation energy is relative to ω-Ti (lower in r²SCAN than its usual form) and bcc Nb.", "Our list of phases has no other structure of this formula, so none was compared."], "values": {"formation_energy_eV_per_atom": 0.017, "energy_above_hull_meV_per_atom": 17, "cohesive_energy_eV_per_atom": 6.22, "band_gap_eV": 0.0, "states_at_fermi_level_per_eV_per_atom": 1.52, "unenhanced_sommerfeld_coefficient_mJ_per_K2_per_mol_of_atoms": 3.58, "density_g_per_cm3": 8.15, "volume_Å3_per_atom": 17.91, "magnetic_order": "none", "dimensions_of_bonding": 3, "is_polar": false, "nearest_neighbours_Å": {"Nb–Nb": 2.84, "Ti–Nb": 2.86}, "neighbours": {"Ti": "12 Nb (8 at 2.86 and 4 at 3.27 Å) and 2 Ti at 3.30 Å", "Nb1": "12 Nb (6 at 2.84 and 6 at 3.29 to 3.31 Å) and 2 Ti at 2.86 Å", "Nb2": "13 Nb (8 at 2.84 to 2.88 and 5 at 3.29 to 3.35 Å) and 1 Ti at 3.27 Å"}, "lowest_mixture_of_other_formulas": [{"formula": "Nb", "share_of_atoms": 0.889}, {"formula": "Ti", "share_of_atoms": 0.111}], "energy_above_that_mixture_meV_per_atom": 17}, "structure": {"cell": {"a": 9.889, "c": 3.297}, "sites": [["Ti", "2a", 0, 0, 0], ["Nb", "8h", 0.3325, 0.3325, 0], ["Nb", "8i", 0.3308, 0, 0]], "relaxed_in": "r²SCAN", "before_relaxation": {"source": "a calculated one from the Alexandria database", "space_group": "I4/mmm", "cell": {"a": 9.92, "c": 3.303}, "sites": [["Ti", "2a", 0, 0, 0], ["Nb", "8h", 0.3327, 0.3327, 0], ["Nb", "8i", 0.3313, 0, 0]]}}, "notes_on_the_results": {"notes": ["The relaxed crystal is itself among the listed phases, one from Alexandria.", "No lower state came from starting with parallel or opposed spins."]}, "run_times": {"relaxation_and_ground_state": ["The learned potential PET-MAD, first guess at the structure, which DFT may not use (9 atoms): 10 s on 4 vCPUs (AMD EPYC).", "r²SCAN single point, 13 runs: from 7 s (9 atoms, 192 k-points, light settings) to 34 s (9 atoms, 192 k-points, spin-polarised, light settings) on 4 vCPUs (AMD EPYC), summing to 3.8 min.", "r²SCAN single point, 3 runs (18 atoms, spin-polarised): from 17 s (96 k-points, light settings) to 39 s (324 k-points) on 16 vCPUs (AMD EPYC), summing to 74 s.", "r²SCAN relaxation (9 atoms, 375 k-points, 5 steps): 7 s on 16 vCPUs (AMD EPYC).", "r²SCAN single point with band energies (9 atoms, 375 k-points, bands at 134 k-points): 7 s on 16 vCPUs (AMD EPYC).", "Together these used 39 vCPU-minutes."]}}